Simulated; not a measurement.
{"formula": "C9H3F5O2", "space_group": "P-1", "property": "effective masses", "method": {"name": "r²SCAN+rVV10 without spin–orbit coupling or phonons, as the bare bands' conductivity masses, averaged over each edge's carriers at 300 K", "program": "The DFT code and BoltzTraP2 26.3.1"}, "notes": ["A carrier's mass is the harmonic mean over directions.", "The distance to the next band is the least at one k-point, among the states within 0.1 eV of the edge.", "Values are capped at 50 mₑ. A heavier mass is only rough, and the interpolation's noise can make it far too light.", "Coordinates of k are in the reciprocal axes of the conventional cell.", "The remaining notes are on the crystal's structure and ground state.", "In a crystal of molecules, the gap in r²SCAN+rVV10 was typically 35 to 45% narrower than by G₀W₀ in our tests."], "values": {"electron_mass_mₑ": 7.0, "electron_masses_by_direction_mₑ": {"at 3° from a": 2.7, "at 16° from [01−1]": 26, "at 18° from [111]": "over 50"}, "electron_density_of_states_mass_mₑ": 7.3, "effective_density_of_conduction_states_at_300_K_per_cm3": 4.9e+20, "conduction_bottom_at": "near k = (0.01, 0.13, −0.24)", "distance_to_the_next_conduction_band_eV": 0.1, "hole_mass_mₑ": 3.4, "hole_masses_by_direction_mₑ": {"at 2° from a": 1.6, "at 12° from the normal to the ab plane": 6.7, "at 17° from the normal to the ac plane": 9.4}, "hole_density_of_states_mass_mₑ": 4.1, "effective_density_of_valence_states_at_300_K_per_cm3": 2.1e+20, "valence_top_at": "zone-boundary point k = (0.5, 0, 0)", "distance_to_the_next_valence_band_eV": 0.0}, "structure": {"cell": {"a": 4.268, "b": 7.463, "c": 12.717, "alpha": 94.28, "beta": 92.34, "gamma": 103.95}, "sites": [["C", "2i", 0.004, 0.1153, 0.2907], ["C", "2i", 0.0219, 0.7397, 0.7678], ["C", "2i", 0.0266, 0.2217, 0.9326], ["C", "2i", 0.0503, 0.3968, 0.8845], ["C", "2i", 0.1673, 0.5947, 0.1933], ["C", "2i", 0.1866, 0.4374, 0.2509], ["C", "2i", 0.2464, 0.1406, 0.3702], ["C", "2i", 0.4276, 0.4574, 0.3325], ["C", "2i", 0.4607, 0.3131, 0.391], ["H", "2i", 0.2471, 0.5116, 0.9152], ["H", "2i", 0.2303, 0.1085, 0.037], ["H", "2i", 0.3509, 0.7211, 0.2169], ["O", "2i", 0.1862, 0.9207, 0.0933], ["O", "2i", 0.2573, 0.2325, 0.0068], ["F", "2i", 0.2067, 0.0483, 0.7274], ["F", "2i", 0.2598, 0.7743, 0.843], ["F", "2i", 0.2708, 0.0003, 0.4252], ["F", "2i", 0.3009, 0.6608, 0.5343], ["F", "2i", 0.3611, 0.3797, 0.6441]], "relaxed_in": "r²SCAN+rVV10", "starting_structure": "a measured one from the Crystallography Open Database"}, "ground_state": {"method": "r²SCAN+rVV10", "program": "dft", "energy_above_hull_meV_per_atom": 306, "magnetic_order": "none"}, "notes_on_the_results": {"notes": ["The conduction band comes within 0.02 eV of its bottom at Γ too.", "Electrons, whose edge lies at a point near k = (0.01, 0.13, −0.24): 2.71 mₑ at 3° from a, 25.7 at 16° from [01−1] and 56 at 18° from [111], with a harmonic mean of 7.04. Their band comes within 0.02 eV of that edge at Γ. Their density-of-states mass, with all bands and valleys, is 7.27 mₑ. At the edge's own wavevector, the next band lies 0.17 eV higher. Among the states within 0.1 eV of the edge, that vertical distance falls to about 0.10 eV.", "The remaining notes are on the crystal's structure and ground state.", "Its volume ends 5% smaller than in the measured structure from which it began. The calculation leaves out thermal and zero-point expansion."], "on_the_method": {"known_error": "We have no test on crystals of molecules or on bands as narrow as its electrons' and holes', whose masses depend strongly on the functional, and whose real carriers often hop as small polarons."}}, "run_times": {"this_property": ["r²SCAN+rVV10 single point with band energies, 6 runs (38 atoms, 30 k-points): from 8 s (bands at 1 k-point) to 60 s (bands at 320 k-points) on 16 vCPUs, summing to 3.4 min.", "BoltzTraP2, band interpolation and Boltzmann transport (38 atoms, 6 bands, 604 irreducible k-points): 8 s on 4 vCPUs (AMD EPYC).", "Together these used 54 vCPU-minutes."]}}